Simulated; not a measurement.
{"formula": "V6FeGe", "space_group": "Pm-3", "property": "Bader charges", "method": {"name": "r²SCAN, with Bader's analysis of the density", "program": "our DFT code", "known_error": "In our tests on over 100 crystals, our DFT code's and VASP's mean charges of an element differed by 0.01 e in the median, and by about 0.3 e at most, in perchlorates, where our DFT code's match a calculation with all the electrons."}, "notes": ["A Bader charge is not an oxidation state: in a salt it's usually smaller, and in an alloy it also counts how the atoms share the space.", "Our own script averages the atoms' charges, and gives any maximum of the density on a bond between two like atoms of a non-metal or metalloid to those atoms.", "Electrons between the atoms, as in an electride, count as an atom's unless the density has a maximum there.", "The remaining notes are on the crystal's structure and ground state.", "r²SCAN puts the magnetic metals Cr, Fe and Co too low in energy beside many of their compounds, so one that has been made can seem unstable, most of all where that element is among its competing phases.", "r²SCAN can give a metal moments that are too large, or that the real one lacks, and can choose the wrong order."], "structure": {"cell": {"a": 4.692}, "sites": [["V", "6f", 0.2427, 0, 0.5], ["Fe", "1a", 0, 0, 0], ["Ge", "1b", 0.5, 0.5, 0.5]], "relaxed_in": "r²SCAN", "starting_structure": "a calculated one from the Alexandria database"}, "values": {"mean_charges_e": {"V": 0.46, "Fe": -1.31, "Ge": -1.43}, "mean_basin_volumes_Å3": {"V": 11.5, "Fe": 15.9, "Ge": 18.1}}, "ground_state": {"method": "r²SCAN", "program": "our DFT code", "energy_above_hull_meV_per_atom": 23, "magnetic_order": "antiferromagnetic"}, "run_times": {"this_property": ["Our DFT code, r²SCAN single point with Bader charges (16 atoms, 432 k-points, spin-polarised): 32 s on 16 vCPUs (AMD EPYC)."]}}